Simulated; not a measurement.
{"formula": "TlFe2Cl6", "space_group": "C2", "property": "refractive index and optical absorption", "method": {"name": "r²SCAN+U+rVV10 by independent particles, moved to HSE06's gap, without excitons, local fields, phonons or spin–orbit coupling", "program": "dft", "known_error": "We have no test on magnets, and in our tests on 54 other crystals with direct gaps over 1.2 eV, it missed the refractive index measured below the gap by 3% on average."}, "notes": ["In a magnet one shift for all transitions is crude, and those within an ion's own shell, which colour many such crystals, are missing. If p, d or f levels of Tl form a band edge, spin–orbit coupling mixes them, which can brighten a weak or forbidden transition, though not one that parity forbids, and can shrink the spread between polarisations.", "The onsets share the error of HSE06's gap. In our tests on 44 magnetic insulators of 3d metals, HSE06 missed the measured gap, mostly an edge of absorption, by 0.7 eV on average, and was usually too wide.", "The remaining notes are on the crystal's structure and ground state.", "In our tests on five chlorides and bromides, the gap in r²SCAN with a U was up to 1.5 eV too narrow.", "r²SCAN+U+rVV10 can choose the wrong magnetic order, or give one to a crystal that really has none.", "With a U, an order of the d orbitals can distort a crystal far more than it really does."], "caution": "Some of these results are doubtful; see the notes after them.", "structure": {"cell": {"a": 12.792, "b": 13.916, "c": 6.065, "beta": 97.38}, "sites": [["Tl", "2a", 0, 0, 0], ["Tl", "2b", 0, 0.2415, 0.5], ["Fe", "4c", 0.1905, 0.6966, 0.9885], ["Fe", "4c", 0.1939, 0.5296, 0.4711], ["Cl", "4c", 0.1007, 0.412, 0.2966], ["Cl", "4c", 0.1194, 0.8225, 0.8192], ["Cl", "4c", 0.1292, 0.0332, 0.482], ["Cl", "4c", 0.1327, 0.5588, 0.8258], ["Cl", "4c", 0.1363, 0.201, 0.9883], ["Cl", "4c", 0.1411, 0.6883, 0.3294]], "relaxed_in": "r²SCAN+U+rVV10 (U = 2.5 eV on Fe)", "starting_structure": "a calculated one from the Open Quantum Materials Database"}, "values": {"refractive_index_at_long_wavelengths": 1.86, "electronic_permittivity": 3.48, "refractive_index_at_589_nm": 1.97, "refractive_index_at_589_nm_by_polarisation": {"at 39° from a": 1.93, "at 46° from c": 1.97, "along b": 2.02}, "birefringence_at_long_wavelengths": 0.061, "birefringence_at_589_nm": 0.097, "abbe_number": null, "onset_of_direct_absorption_at_1_per_μm_eV": 2.52, "onset_above_band_gap_eV": 0.72, "onset_of_direct_absorption_at_10_per_μm_eV": 3.41, "direct_absorption_at_589_nm_per_μm": 0.21, "efficiency_of_an_ideal_solar_cell_0.5_μm_thick_by_direct_absorption_percent": 10.8}, "ground_state": {"method": "r²SCAN+U+rVV10", "program": "dft", "energy_above_hull_meV_per_atom": 98, "magnetic_order": "antiferromagnetic"}, "notes_on_the_results": {"notes": ["Every transition is moved up by 0.52 eV, which makes the least direct gap 1.88 eV, as in HSE06. The band gap in HSE06 is 1.80 eV, and without phonons nothing is absorbed between the two.", "The transition across r²SCAN+U+rVV10's least direct gap is forbidden or nearly so: its Kane energy 2|p|²/m is under 0.01 eV. No transition at that point up to 3.0 eV higher has a mean Kane energy of 1 eV.", "Direct absorption that is under 1 per μm, but can still matter in a thick piece, begins at the least direct gap of 1.88 eV.", "Some polarisation reaches 1 per μm at 1.93 eV, but from 1.95 to 2.48 eV none does, and only at 2.54 eV do they all. The first polarisation lies at 19° from a and the last at 32° from a, 51° apart. In between, the strongest absorption falls back to 0.00 per μm, at 2.32 eV.", "Up to 9 eV, the mean ε₂, smoothed by 0.1 eV, has peaks of 1.7 at 3.6 eV, 1.2 at 4.7 eV and 3.4 at 7.1 eV.", "Light of 589 nm lies above the direct gap, so the index there is the real part of a complex one, which we haven't tested and which can change fast with the wavelength. The mean index rises by 0.2309 from 656 to 486 nm, for an Abbe number of 4.2, which doesn't count, since the crystal absorbs at or near those wavelengths.", "Sunlight (AM1.5G) offers 19.7 mA/cm² above the band gap of 1.80 eV, of which a film 500 nm thick on a mirror, with no reflection at its front, absorbs 8.0 by direct transitions. With only the radiative loss of a perfect absorber with that gap, a film's efficiency would be 10.8%.", "A weaker band lies below the main absorption, and the onset at 1 per μm may be either's.", "The remaining notes are on the crystal's structure and ground state.", "The crystal's relaxation began in space group C2/c with 18 atoms in the primitive cell, and didn't keep that symmetry."]}, "run_times": {"this_property": ["HSE06 single point with band energies (36 atoms, 6 k-points, bands at 6 k-points, spin-polarised): 2.6 min on 32 vCPUs (Intel Xeon).", "r²SCAN+U+rVV10 single point with independent-particle optics (36 atoms, 40 k-points, 20-point k-mesh for the optics, 401 bands, k·p interpolation between the k-points, spin-polarised): 7.4 min on 16 vCPUs (Intel Xeon).", "r²SCAN+U+rVV10 single point with independent-particle optics (36 atoms, 40 k-points, 1 k-point for the optics, 96 empty bands, spin-polarised): 6.9 min on 16 vCPUs (Intel Xeon).", "Together these used 5.2 vCPU-hours."]}}